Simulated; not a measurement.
{"formula": "V2IrN", "space_group": "R3m", "property": "Mössbauer parameters", "of": {"nucleus": "193Ir"}, "method": {"name": "r²SCAN", "program": "dft", "known_error": "These runs use's own PAW data, which differ from the ground state's."}, "notes": ["Spin–orbit coupling is left out, which can move the gradients at and beside Ir. In our tests it moved some heavy elements' by next to nothing, and Bi's in Bi₂Se₃ by over half."], "structure": {"cell": {"a": 2.815, "c": 19.535}, "sites": [["V", "3a", 0, 0, 0], ["V", "3a", 0, 0, 0.2179], ["Ir", "3a", 0, 0, 0.441], ["N", "3a", 0, 0, 0.6084]], "relaxed_in": "r²SCAN", "starting_structure": "a calculated one from the Alexandria database"}, "values": {"sites": {"Ir": {"isomer_shift_mm_per_s": 0.56, "quadrupole_splitting_mm_per_s": -2.18, "Vzz_1e21_V_per_m2": -14.1, "asymmetry": 0, "Vzz_axis": "along c"}}}, "ground_state": {"method": "r²SCAN", "program": "dft", "energy_above_hull_meV_per_atom": 55, "magnetic_order": "none"}, "notes_on_the_results": {"notes": ["The parameters are for atoms at rest. Velocities are for the γ ray of 73 keV. The splitting has the sign of eQVzz, for the ground level's tabulated quadrupole moment Q of +751 mb (Stone, IAEA, INDC(NDS)-0833, 2021).", "By Löwdin's projections in the DFT code, Ir's d orbitals hold 7.89 electrons, and dxy + dx²−y² − (dxz + dyz)/2 − dz² is −0.08, with z along the axis of Vzz. These counts move charge from anions to cations, so they compare only between sites with like neighbours, and to about 0.03 electron. A positive imbalance makes Vzz more positive, but uneven p orbitals, which aren't counted, often outweigh it.", "The isomer shift is against Ir metal, from the density at the nucleus by a straight line that is fitted to the measured shifts of 7 sites. So few sites make the known error itself unsure, and five of them are complex ions, which we calculated in salts of our own choice."]}, "run_times": {"this_property": ["r²SCAN single point with electric field gradients (4 atoms, 25,600 k-points): 91 s on 4 vCPUs (Intel Xeon).", "r²SCAN single point with electric field gradients on a coarser k-mesh as a check (4 atoms, 10,800 k-points): 1.7 min on 4 vCPUs (Intel Xeon).", "r²SCAN single point (4 atoms, 6,125 k-points): 30 s on 4 vCPUs (AMD EPYC).", "Together these used 15 vCPU-minutes."]}}